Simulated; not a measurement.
{"formula": "CoCr(BO3)2", "space_group": "R-3", "property": "lattice thermal conductivity", "of": {"temperature_K": 600}, "method": {"name": "the phonons' Boltzmann equation with three-phonon, four-phonon and isotope scattering but none by spins, and wave-like tunnelling between branches, on forces from r²SCAN+U", "program": "The DFT code, phono3py 4.13 and FourPhonon 1.3, with our own scripts for the force constants", "known_error": "In our test of r²SCAN near 300 K on 44 crystals that are bonded in three dimensions, it lay typically 13% above single crystals' measured values and 50% above polycrystals', and one in ten was off by a factor of 2. None of those was a metal or a magnet, or held hydrogen."}, "notes": ["The conductivity is a mean over directions, for the perfect lattice as it is at 0 K, whether or not that survives to this temperature.", "The force constants were fitted to the forces in 70 randomly displaced supercells, with Born charges found by perturbation theory with PBEsol+U, on the crystal as relaxed in that, with a U of 3.32 eV on Co and 2.8 eV on Cr.", "The strongest bonds set the cubic forces' share, which says little of a loosely held atom.", "The carriers' medians are weighted by the heat that each mode carries, and that of the free path needn't be the product of the other two. These medians follow whichever modes still carry the heat, so more scattering can raise them.", "Branches are counted from the lowest at each wavevector.", "The phonons' mesh has 1,089 wavevectors, and a listed mode's share of the heat is that of all its equivalent wavevectors together. The modes nearest Γ also stand for the longer waves that the mesh misses, so their shares, and those of the lowest frequencies, depend on the mesh.", "Tunnelling between branches is in the conductivity, and is left out of the shares of the heat and of the medians.", "The crystal is taken as perfectly ordered, and any mixing of its elements on one kind of site, as in a solid solution, would usually lower the conductivity, and greatly if their masses differ widely.", "The heat capacity and the diffusivity too are the vibrations' alone.", "Wavevectors q are in the reciprocal axes of the conventional cell.", "The remaining notes are on the crystal's structure and ground state.", "In our tests on oxides, the gap in r²SCAN with a U missed measured ones by 0.5 eV on average, and was about as often too wide as too narrow.", "r²SCAN+U can choose the wrong magnetic order, or give one to a crystal that really has none."], "caution": "Some of these results are doubtful; see the notes after them.", "values": {"conductivity_W_per_m_K": 20, "conductivity_by_axis_W_per_m_K": {"a": 21, "b": 21, "c": 18}, "isotopically_pure_conductivity_W_per_m_K": 20, "conductivity_in_100_nm_grains_W_per_m_K": 14, "conductivity_by_axis_within_one_100_nm_grain_W_per_m_K": {"a": 15, "b": 15, "c": 13}, "frequency_below_which_heat_is_carried_in_100_nm_grains_cm-1": {"50%": 172, "90%": 332}, "percent_of_heat_by_the_lowest_three_branches_in_100_nm_grains": 71, "lattice_thermal_diffusivity_mm2_per_s": 4.8, "isochoric_heat_capacity_MJ_per_m3_K": 4.15, "heat_carriers": {"median_free_path_nm": 32, "median_speed_km_per_s": 5.0, "median_lifetime_ps": 5.9, "percent_of_heat_capacity_that_carries_half_the_heat": 1.6}, "frequency_below_which_heat_is_carried_cm-1": {"50%": 147, "90%": 314}, "percent_of_heat_by_frequency_cm-1": {"0 to 50": 5, "50 to 100": 24, "100 to 150": 22, "150 to 200": 21, "200 to 250": 9, "250 to 300": 7, "300 to 350": 7, "350 to 400": 3, "over 400": 2}, "percent_of_heat_by_branch": {"1": 26, "2": 29, "3": 24, "4": 4, "5": 3, "6": 2, "7 to 30": 12}, "modes_that_carry_the_most_heat": [{"branch": 3, "at": "q = (1/11, 0, 0)", "equivalent_wavevectors": 6, "frequency_cm-1": 78, "speed_km_per_s": 10, "lifetime_ps": 16, "percent_of_heat": 3.9}, {"branch": 2, "at": "q = (1/11, 0, 0)", "equivalent_wavevectors": 6, "frequency_cm-1": 48, "speed_km_per_s": 6.3, "lifetime_ps": 39, "percent_of_heat": 3.7}, {"branch": 3, "at": "q = (0, 0, 1/3)", "equivalent_wavevectors": 2, "frequency_cm-1": 62, "speed_km_per_s": 7.8, "lifetime_ps": 42, "percent_of_heat": 2.4}, {"branch": 3, "at": "q = (0, 1/11, 1/3)", "equivalent_wavevectors": 6, "frequency_cm-1": 93, "speed_km_per_s": 8.4, "lifetime_ps": 15, "percent_of_heat": 2.4}, {"branch": 2, "at": "q = (1/11, 0, 1/3)", "equivalent_wavevectors": 6, "frequency_cm-1": 56, "speed_km_per_s": 5.2, "lifetime_ps": 30, "percent_of_heat": 1.8}, {"branch": 1, "at": "q = (1/11, 0, 1/3)", "equivalent_wavevectors": 6, "frequency_cm-1": 54, "speed_km_per_s": 5.0, "lifetime_ps": 30, "percent_of_heat": 1.7}, {"branch": 3, "at": "q = (1/11, 0, 1/3)", "equivalent_wavevectors": 6, "frequency_cm-1": 104, "speed_km_per_s": 9.4, "lifetime_ps": 7.8, "percent_of_heat": 1.5}, {"branch": 1, "at": "q = (0, 1/11, 1/3)", "equivalent_wavevectors": 6, "frequency_cm-1": 58, "speed_km_per_s": 5.4, "lifetime_ps": 24, "percent_of_heat": 1.5}], "heat_capacity_weighted_anharmonic_linewidth_percent_of_frequency": 1.6, "cubic_forces_at_classical_thermal_displacements_percent_of_harmonic": 16, "four_phonon_percent_of_heat_carrying_phonons_scattering": 5, "tunnelling_percent_of_conductivity": 3}, "structure": {"cell": {"a": 4.525, "c": 14.041}, "sites": [["Co", "3a", 0, 0, 0], ["Cr", "3b", 0, 0, 0.5], ["B", "6c", 0, 0, 0.2535], ["O", "18f", 0.0059, 0.3067, 0.748]], "relaxed_in": "r²SCAN+U (U = 2.3 eV on Co and 1 eV on Cr)", "starting_structure": "a calculated one from the Open Quantum Materials Database"}, "ground_state": {"method": "r²SCAN+U", "program": "dft", "energy_above_hull_meV_per_atom": 30, "magnetic_order": "antiferromagnetic"}, "notes_on_the_results": {"notes": ["Those differ slightly, which adds to the error of any difference between the runs, and can by itself fail a check.", "The forces are those of the antiferromagnetic state that was calculated, at 0 K. Its spins or orbitals then have less symmetry than the crystal, so the fit averages the force constants over their domains, and misses the harmonic forces by 1.2%. Heat that the spins carry is left out, and so is their scattering of phonons. That scattering would lower the lattice's part, above all where the spins are disordered. In our test at 300 K, MnF₂, MnO and MnTe, and NiO and Fe₂O₃ with a U, came out at 0.7 to 1.4 times their measured conductivities, but Cr₂O₃ at 3.4 times.", "The conductivity would be 5% higher without four-phonon scattering, and 1% higher in the relaxation-time approximation.", "Our own correction for the longest sound waves, which phono3py's mesh samples poorly, gives 10% of the conductivity.", "The grains' walls are taken to scatter every phonon. The conductivity in grains includes 0.51 W/(m K) of tunnelling, which was calculated again with the walls' scattering added to the modes' widths. The values by axis within one grain include tunnelling.", "By the fitted force constants, the lowest optical mode at Γ is 285 cm⁻¹, with 89% of its kinetic energy on O; and the lowest mode of the waves that double the cell, at q = (0, 0, 3/2), is 178 cm⁻¹, moving the atoms mostly perpendicular to c, with 45% of its kinetic energy on Co and 45% on O. A mode can be low because its atoms are heavy, so these shares needn't show which atom is held most loosely.", "The fitted force constants give no imaginary phonon.", "Its harmonic spectrum, by frozen waves, isn't settled, since shifts of the atoms by about 0.003 Å changed the energy or the moments by more than harmonic forces allow. So its stability isn't known, and the same may have spoilt the numbers here."]}, "run_times": {"this_property": ["Drawing of randomly displaced supercells: 2 s on 4 vCPUs (Intel Xeon).", "r²SCAN+U single point, with its SCF unconverged, 2 runs (100 atoms, 2×2×2 k-mesh, spin-polarised): 9.9 to 11 min each on 16 vCPUs (AMD EPYC).", "r²SCAN+U single point, 2 runs (100 atoms, 2×2×2 k-mesh, spin-polarised): 25 to 31 min each on 32 vCPUs (AMD EPYC).", "r²SCAN+U single point, 13 runs (spin-polarised): from 11 min (60 atoms, 12 k-points) to 41 min (80 atoms, 2×2×2 k-mesh) on 16 vCPUs (AMD EPYC), summing to 4.7 h.", "r²SCAN+U single point, 59 runs (spin-polarised): from 27 s (60 atoms, 2×2×2 k-mesh) to 5.3 min (100 atoms, 2×2×2 k-mesh) on 16 vCPUs (AMD EPYC), summing to 2.4 h.", "PBEsol+U single point (20 atoms, 64 k-points, spin-polarised): 33 s on 4 vCPUs (AMD EPYC).", "PBEsol+U single point (20 atoms, 224 k-points, spin-polarised): 16 s on 16 vCPUs (AMD EPYC).", "PBEsol+U relaxation (20 atoms, 64 k-points, spin-polarised, 5 steps): 17 s on 16 vCPUs (AMD EPYC).", "PBEsol+U single point with band energies, 2 runs (20 atoms, 224 k-points, spin-polarised): 17 s (bands at 30 k-points) and 18 s (bands at 195 k-points) on 16 vCPUs (AMD EPYC).", "PBEsol+U DFPT permittivity and Born charges with their ground state (20 atoms, 90 k-points, further k-points of its own for the field's response, spin-polarised): 39 s on 16 vCPUs (AMD EPYC).", "phono3py and FourPhonon, phonon Boltzmann transport with three-phonon scattering and randomly sampled four-phonon processes, after a fit of force constants to given forces (10 atoms, 1,089 three-phonon q-points): 4.8 min on 16 vCPUs (AMD EPYC).", "Together these used 151 vCPU-hours."]}}